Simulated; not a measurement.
{"formula": "Cs2MoBr2Cl4", "space_group": "I4/mmm", "property": "magnetic ground state among collinear orders", "method": {"name": "r²SCAN+U+rVV10 (U = 2.7 eV on Mo)", "program": "dft", "known_error": "On oxides and halides with a U in our tests, it told rightly whether a magnet has a net moment or is an antiferromagnet in 158 of 184, missed measured ordered moments by 0.3 μB on average, and gave an order to 10 of 11 that really have none. Its competing phases and elements may have used any of our builds. Put on one zero, their energies agreed within 0.13 meV per atom in nine of ten, but about one magnetic run in fifty ended in another state."}, "notes": ["The moments are spins alone, and a site's is that within a sphere whose radius is about 0.4 of its atom's shortest bond. That holds only a third to three quarters of a 4d or 5d ion's spin."], "caution": "Some of these results are doubtful; see the notes after them.", "values": {"magnetic_order": "antiferromagnetic", "kind_of_order_is_decided_in_this_method": true, "net_moment_μB_per_formula_unit": 0.0, "site_moments_μB": {"Mo": [1.44, -1.44]}, "list_of_orders": [{"order": "the ground state's order (spins opposed in none of the Mo–Mo pairs at 7.32 Å and all at 7.36 Å)", "energy_meV_per_magnetic_atom": -3.3}, {"order": "spins opposed in all of the Mo–Mo pairs at 7.32 Å and half at 7.36 Å", "energy_meV_per_magnetic_atom": -1.8}, {"order": "spins opposed in half of the Mo–Mo pairs at 7.32 Å and half at 7.36 Å", "energy_meV_per_magnetic_atom": -1.8}, {"order": "parallel spins", "energy_meV_per_magnetic_atom": 0}]}, "structure": {"cell": {"a": 7.325, "c": 10.456}, "sites": [["Cs", "4d", 0, 0.5, 0.25], ["Mo", "2a", 0, 0, 0], ["Br", "4e", 0, 0, 0.248], ["Cl", "8h", 0.2304, 0.2304, 0]], "relaxed_in": "r²SCAN+U+rVV10 (U = 2.7 eV on Mo)", "starting_structure": "a calculated one, made by putting other elements into a structure from the Materials Project or the Crystallography Open Database and relaxing it with the learned potential PET-OMat"}, "ground_state": {"method": "r²SCAN+U+rVV10", "program": "dft", "energy_above_hull_meV_per_atom": 0}, "notes_on_the_results": {"notes": ["By their coarse meshes of k-points, the list's energies can be several meV off.", "Spins are parallel out to 7.32 Å, and opposed in all of the Mo–Mo pairs at 7.36 Å and in none at 10.36 Å. The spins form alternating (001) layers, 5.2 Å apart. With its spins parallel, the net moment is 2.00 μB per formula unit, which counts the spin outside the spheres too.", "This is the lowest state found from five collinear starts. The list's distances and energies, per Mo, are from rougher runs with fewer k-points, on the structure relaxed from parallel spins. With the full k-points, and relaxed only where that promised a gain, this state lies 3.3 meV per Mo below parallel spins. Relaxing this order promised next to no gain, so its structure is the one to which the parallel start relaxed. The list leaves out the state without moments, which lies at +1764.", "The electrons with a U may settle in several states, and this is the lowest that a search found in this cell.", "The gap in r²SCAN+U+rVV10 may be too narrow, but a U on Mo or W can also open a gap in a crystal that is really a metal."]}}